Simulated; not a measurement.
{"formula": "CaTa2O6", "space_group": "Pnma", "property": "core-level binding energy in X-ray photoemission", "of": {"line": "Ca 2p3/2"}, "method": {"name": "HSE06 without the valence electrons' spin–orbit coupling, with a core electron taken out of one atom in a supercell of 72 atoms, and the valence electrons relaxed (ΔSCF)", "program": "dft", "known_error": "In our tests without moments, this calculation in HSE06 missed 25 measured lines of B to Ti by 0.45 eV on average, mostly on the low side."}, "notes": ["The hole leaves the supercell charged. The DFT code adds 0.46 eV for its periodic images, with the electrons' permittivity of 4.1 to 4.9 that it gives in r²SCAN.", "Counted from the valence band's top, an energy tells as much of that top as of the atom's charge, and a spectrum that is counted from the Fermi level would lie higher.", "The energies are the calculation's own, with no measured line to set their scale. In the supercell, the DFT code's search for a lower state of the electrons was off. Satellites, vibrations and surfaces are left out.", "The remaining notes are on the crystal's structure and ground state.", "In a wide-gap oxide of Ti, V, Nb, Ta, Mo or W, the gap in r²SCAN is typically 0 to 15% below the measured edge of absorption, by our tests."], "structure": {"cell": {"a": 11.093, "b": 7.505, "c": 5.363}, "sites": [["Ca", "4c", 0.0419, 0.25, 0.0416], ["Ta", "8d", 0.1411, 0.5056, 0.538], ["O", "4c", 0.1449, 0.25, 0.4479], ["O", "4c", 0.378, 0.25, 0.1631], ["O", "8d", 0.0241, 0.5406, 0.2712], ["O", "8d", 0.2122, 0.061, 0.8704]], "relaxed_in": "r²SCAN", "starting_structure": "a measured one from the Crystallography Open Database"}, "values": {"binding_energy_from_the_valence_band_top_eV": 342.58, "counted_from": "the valence band's top"}, "ground_state": {"method": "r²SCAN", "program": "dft", "energy_above_hull_meV_per_atom": 0, "magnetic_order": "none"}, "notes_on_the_results": {"notes": ["The same calculation in plain r²SCAN gives 345.81 eV. Part of that difference is the core's own, and alike in all of the element's crystals."]}, "run_times": {"this_property": ["HSE06 single point (36 atoms, 16 k-points): 89 s on 16 vCPUs (AMD EPYC).", "r²SCAN DFPT permittivity and Born charges with their ground state (36 atoms, 24 k-points, 128-point k-mesh for the field's response in a reduced basis): 7.5 min on 16 vCPUs (Intel Xeon).", "pydefect, image-charge correction: 1 s on 4 vCPUs (Intel Xeon).", "HSE06 ΔSCF core-level binding energy from a ground state and a spin-polarised core-hole run (72 atoms, 8 k-points): 15 min on 32 vCPUs (Intel Xeon).", "r²SCAN single point (36 atoms, 16 k-points): 9 s on 4 vCPUs (AMD EPYC).", "r²SCAN ΔSCF core-level binding energy from a ground state and a spin-polarised core-hole run (72 atoms, 8 k-points): 57 s on 16 vCPUs (AMD EPYC).", "Together these used 11 vCPU-hours."]}}